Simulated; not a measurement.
{"formula": "Ra(OH)Cl·2H2O", "space_group": "P4/nmm", "property": "refractive index and optical absorption", "method": {"name": "r²SCAN+rVV10 by independent particles, moved to HSE06's gap, without excitons, local fields, phonons or spin–orbit coupling", "program": "dft", "known_error": "In our tests on 54 crystals with direct gaps over 1.2 eV, it missed the refractive index measured below the gap by 3% on average, while Abbe numbers were about a quarter too high, and absorption near the edge was often only half the measured."}, "notes": ["Local fields would lower the index and the absorption most for light polarised perpendicular to its layers. In our tests on four layered semiconductors, that index less the one within the layers was 0.2 to 0.6 too high, so a large birefringence may be half the real one, and a small one many times too small or of the wrong sign.", "The onsets share the error of HSE06's gap. In our tests on 19 crystals other than halides to which it gave over 6 eV, HSE06 missed the measured gap, mostly an edge of absorption, by 0.65 eV on average, and was usually too narrow.", "The remaining notes are on the crystal's structure and ground state.", "Nearly all the compounds of Ra from which the hull is built are copies of like elements' compounds, so a missing competing phase is likelier than usual.", "The gap in r²SCAN+rVV10 is typically 20 to 30% too narrow, by our tests."], "values": {"refractive_index_at_long_wavelengths": 1.65, "electronic_permittivity": 2.73, "refractive_index_at_589_nm": 1.67, "refractive_index_at_589_nm_by_polarisation": {"across c": 1.67, "along c": 1.65}, "birefringence_at_long_wavelengths": 0.02, "birefringence_at_589_nm": 0.022, "abbe_number": 61, "onset_of_direct_absorption_at_1_per_μm_eV": 6.45, "onset_above_band_gap_eV": 0.11, "onset_of_direct_absorption_at_10_per_μm_eV": 7.62, "direct_absorption_at_589_nm_per_μm": 0, "efficiency_of_an_ideal_solar_cell_0.5_μm_thick_by_direct_absorption_percent": 0.0}, "structure": {"origin_choice": 2, "cell": {"a": 4.562, "c": 11.499}, "sites": [["Ra", "2c", 0.25, 0.25, 0.1852], ["O", "2c", 0.25, 0.25, 0.561], ["O", "4f", 0.75, 0.25, 0.3315], ["H", "2c", 0.25, 0.25, 0.4774], ["H", "8i", 0.25, 0.5709, 0.6171], ["Cl", "2c", 0.25, 0.25, 0.9002]], "relaxed_in": "r²SCAN+rVV10", "starting_structure": "a guess, made by putting other elements into another crystal's structure, with its cell estimated from like compounds, by learned potentials and a fit to DFT's volumes"}, "ground_state": {"method": "r²SCAN+rVV10", "program": "dft", "energy_above_hull_meV_per_atom": 0, "magnetic_order": "none"}, "notes_on_the_results": {"notes": ["Every transition is moved up by 1.06 eV, which makes the least direct gap 6.34 eV, as in HSE06. That is also its band gap.", "The transition across r²SCAN+rVV10's least direct gap, at Γ, is allowed: its Kane energy 2|p|²/m is 1.73 eV, as a mean over polarisations (2.6 across c and 0.00 along c). That is summed over the 2 transitions within about 0.03 eV of the lowest.", "Some polarisation reaches 1 per μm at 6.39 eV, and at 7.21 eV all of them do, a spread of 0.82 eV. By axis, it is first reached at 6.39 eV across c and 7.21 eV along c.", "Up to 13 eV, the mean ε₂, smoothed by 0.1 eV, has peaks of 4.3 at 9.4 eV and 4.1 at 10.8 eV."]}, "run_times": {"this_property": ["HSE06 single point (20 atoms, 32 k-points): 8 s on 16 vCPUs (AMD EPYC).", "r²SCAN+rVV10 single point with independent-particle optics, 2 runs (20 atoms, 72 k-points): 36 s (1 k-point for the optics, 46 empty bands) and 3.0 min (65 empty bands, k·p interpolation between the k-points) on 4 vCPUs (Intel Xeon).", "Together these used 17 vCPU-minutes."]}}